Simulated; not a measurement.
{"formula": "Ba3ZrIr2O9", "space_group": "P6_3/mmc", "property": "orbital make-up of the electronic states", "method": {"name": "r²SCAN, with Löwdin's projections of the states", "program": "our DFT code", "known_error": "In our tests on 61 crystals, our DFT code and VASP agreed within 0.05 eV on a centre and 1 point on a share nine times in ten, but another choice of orbitals often changes a share by 10 to 60% of itself, and typically moves a centre by 0.1 eV, or by 0.3 for an early metal's d and 0.7 for a metal's p."}, "notes": ["Our DFT code projects the states on free atoms' orbitals, made orthogonal by Löwdin's method, and our own script averages over energy, so counts and shares are approximate.", "A shell's centre is the mean energy of the middle 80% of its filled states, over all its element's atoms, and its marks are the means around their 10% and 90% points. Its count includes its share of the bonds, so a formally empty shell has one too.", "What a shell has below the lowest energy that is counted, as in the 2s bands of N, O and F, is left out, so its count can be short.", "Energies are from the Fermi level, and states are counted down to −12 eV, or −17 for Ba 5p. A shell may have gaps between its marks, so its centre is a mean and needn't be a level. Weight in a distant band can pull a mark far out, and the centre too.", "Densities of states are of both spins, and are converged to about 5%, except beside narrow peaks and in dips. Those at the Fermi level are averaged over about 0.1 eV, so beside a steep edge they take in its tail.", "The rest of the states lies in shells that aren't named, such as most elements' outer s, or in no orbital, as between the atoms. Most metals' empty p shells aren't projected on, so their neighbours' counts and shares take in part of that weight.", "The empty d shell of Ba is projected on for the shares, and not for the counts.", "The d shell of Ba is wide enough to take in part of the neighbours' states, so its weight at the Fermi level can be too high.", "These states are calculated without spin–orbit coupling, which would split Ba 5p and Ir 5d.", "The remaining notes are on the crystal's structure and ground state.", "The ground state's two gaps alone don't show whether spin–orbit coupling has inverted the bands."], "caution": "The crystal's structure or ground state is in some doubt; see the notes after the results.", "structure": {"cell": {"a": 5.81, "c": 14.306}, "sites": [["Ba", "2b", 0, 0, 0.25], ["Ba", "4f", "1/3", "2/3", 0.0939], ["Zr", "2a", 0, 0, 0], ["Ir", "4f", "1/3", "2/3", 0.664], ["O", "6h", 0.506, 0.012, 0.25], ["O", "12k", 0.1703, 0.3406, 0.583]], "relaxed_in": "r²SCAN", "starting_structure": "a calculated one from the Materials Project"}, "values": {"filled_shells": {"Ba 5p": {"electrons_per_atom": 5.9, "centre_eV": -12.2, "lower_mark_eV": -12.5, "upper_mark_eV": -11.0}, "Zr 4d": {"electrons_per_atom": 1.9, "centre_eV": -4.58, "lower_mark_eV": -6.9, "upper_mark_eV": -2.0}, "Ir 5d": {"electrons_per_atom": 6.6, "centre_eV": -4.09, "lower_mark_eV": -7.1, "upper_mark_eV": -0.5}, "O 2p": {"electrons_per_atom": 5.0, "centre_eV": -3.94, "lower_mark_eV": -6.5, "upper_mark_eV": -1.7}}, "states_at_the_fermi_level_per_eV_per_atom": 0.053, "mean_states_per_eV_per_atom_in_ranges_from_the_fermi_level": {"−1.5 to 0 eV": 0.36, "−0.3 to 0 eV": 0.31, "0 to 0.3 eV": 0.07, "0 to 1.5 eV": 0.089}, "shares_at_the_fermi_level_percent": {"Ir 5d": 51, "O 2p": 44, "Zr 4d": 2, "Ba 5d": 1, "the rest": 2}, "states_at_the_fermi_level_per_eV_per_atom_of_its_element": {"Ba 5d": 0.004, "Zr 4d": 0.015, "Ir 5d": 0.21, "O 2p": 0.039}}, "ground_state": {"method": "r²SCAN", "program": "our DFT code", "energy_above_hull_meV_per_atom": 0, "magnetic_order": "none"}, "notes_on_the_results": {"notes": ["Within 1.5 eV of the Fermi level the density of states, per eV and atom and averaged over about 0.1 eV, is highest (0.70) at −0.55 eV. It stays above half of that from −1.03 to −0.38 eV. Within 1.5 eV of the Fermi level it is lowest (0.000) at +1.45 eV.", "The remaining notes are on the crystal's structure and ground state.", "The ground state's bands, in r²SCAN, touch or overlap only slightly, and that functional can close a real gap."]}, "run_times": {"this_property": ["Our DFT code, r²SCAN single point with density of states, 2 runs (30 atoms, 147 k-points, 845-point k-mesh for the density of states): 41 to 45 s each on 16 vCPUs (AMD EPYC).", "Of these, the runs added for the analysis of the shells (methods run: r²SCAN) used 11 vCPU-minutes.", "Of these, the runs added for the analysis of the Fermi level (methods run: r²SCAN) used 12 vCPU-minutes.", "A calculation may also rest on runs that weren't added for it."]}}